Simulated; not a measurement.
{"formula": "C32H30S2", "space_group": "P-1", "property": "band gap", "method": {"name": "HSE06, without phonons or spin–orbit coupling, but for the values that name the coupling", "program": "dft", "known_error": ""}, "notes": ["Coordinates of k are in the reciprocal axes of the conventional cell."], "structure": {"cell": {"a": 7.268, "b": 7.485, "c": 11.974, "alpha": 78.04, "beta": 77.63, "gamma": 79.99}, "sites": [["C", "2i", 0.0082, 0.2302, 0.326], ["C", "2i", 0.0911, 0.4815, 0.847], ["C", "2i", 0.101, 0.4671, 0.1614], ["C", "2i", 0.125, 0.885, 0.1581], ["C", "2i", 0.148, 0.3236, 0.2508], ["C", "2i", 0.1812, 0.7218, 0.6864], ["C", "2i", 0.2305, 0.576, 0.7724], ["C", "2i", 0.2508, 0.5588, 0.0779], ["C", "2i", 0.2618, 0.7333, 0.3356], ["C", "2i", 0.2796, 0.8492, 0.2277], ["C", "2i", 0.2826, 0.2398, 0.5649], ["C", "2i", 0.4023, 0.7065, 0.4022], ["C", "2i", 0.4174, 0.0912, 0.7452], ["C", "2i", 0.4219, 0.4629, 0.0394], ["C", "2i", 0.4356, 0.2056, 0.6363], ["C", "2i", 0.4436, 0.9339, 0.1875], ["H", "2i", -0.0011, 0.8257, 0.2078], ["H", "2i", 0.048, 0.1187, 0.394], ["H", "2i", 0.0837, 0.0325, 0.1299], ["H", "2i", 0.1296, 0.369, 0.9147], ["H", "2i", 0.1365, 0.6642, 0.3682], ["H", "2i", 0.1944, 0.1287, 0.5884], ["H", "2i", 0.1885, 0.3679, 0.5787], ["H", "2i", 0.2898, 0.7966, 0.6286], ["H", "2i", 0.2952, 0.2859, 0.261], ["H", "2i", 0.2937, 0.0197, 0.7779], ["H", "2i", 0.3417, 0.2547, 0.4721], ["H", "2i", 0.3779, 0.5351, 0.7818], ["H", "2i", 0.3847, 0.6164, 0.4861], ["H", "2i", 0.4394, 0.3148, 0.0693], ["H", "2i", 0.4625, 0.0217, 0.1026], ["S", "2i", 0.1972, 0.7948, 0.0221]], "relaxed_in": "r²SCAN+rVV10", "starting_structure": "a measured one from the Crystallography Open Database"}, "values": {"band_gap_eV": 2.82, "gap_type": "indirect, but nearly direct", "valence_top_at": "zone-boundary point k = (0.5, 0, 0)", "conduction_bottom_at": "zone-boundary point k = (0, 0.5, 0)", "least_direct_gap_eV": 2.84, "least_direct_gap_at": "zone-boundary point k = (0, 0.5, 0.5)", "band_gap_with_spin_orbit_eV": 2.82}, "ground_state": {"method": "r²SCAN+rVV10", "program": "dft", "energy_above_hull_meV_per_atom": 144, "band_gap_eV": 2.17, "magnetic_order": "none"}, "notes_on_the_results": {"notes": ["Spin–orbit coupling doesn't change the gap in r²SCAN on this structure, and so is taken not to change HSE06's.", "The remaining notes are on the crystal's structure and ground state.", "Its volume ends 5% smaller than in the measured structure from which it began. The calculation leaves out thermal and zero-point expansion."]}, "run_times": {"this_property": ["HSE06 single point with band energies (64 atoms, 18 k-points, bands at 6 k-points): 46 s on 32 vCPUs (Intel Xeon).", "r²SCAN single point, 2 runs (64 atoms): 6 s (18 k-points) and 15 s (75 k-points) on 16 vCPUs (AMD EPYC).", "r²SCAN single point with band energies, 2 runs (64 atoms, 18 k-points): 10 s (bands at 45 k-points) and 18 s (bands at 74 k-points) on 16 vCPUs (AMD EPYC).", "r²SCAN+SOC single point with band energies (64 atoms, 18 k-points, with a search for the band edges over many further k-points): 56 s on 16 vCPUs (Intel Xeon).", "Together these used 53 vCPU-minutes.", "Of these, the runs added for a study of the band edges with spin–orbit coupling (methods run: r²SCAN, r²SCAN+SOC) used 28 vCPU-minutes.", "A calculation may also rest on runs that weren't added for it."]}}